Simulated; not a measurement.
{"formula": "PuGeOSe2", "space_group": "P2_1/m", "property": "band gap", "method": {"name": "HSE06, without phonons or spin–orbit coupling", "program": "dft", "known_error": "In our tests HSE06 left no gap in two magnets that are measured to have one of about 1 eV or more."}, "notes": ["The calculation keeps the crystal's symmetry, so it could miss a gap that needs orbitals or charges to order, or atoms to pair.", "The remaining notes are on the crystal's structure and ground state.", "A partly filled 5f shell has several states in r²SCAN, and a calculation can end in one that is up to 0.1 eV per atom above the lowest, with another gap and another ranking of the magnetic orders. An order of the 5f electrons can distort a crystal far more here than it really does: in our tests it strained a cubic one by 3.5%.", "r²SCAN puts the filled 5f levels of plutonium too high and the empty ones too low, which can close a gap, and then makes its magnetic order unreliable.", "r²SCAN can give a metal moments that are too large, or that the real one lacks, and can choose the wrong order."], "caution": "Some of these results are doubtful; see the notes after them.", "values": {"band_gap_eV": 0.0}, "structure": {"cell": {"a": 3.912, "b": 3.872, "c": 13.268, "beta": 90.22}, "sites": [["Pu", "2e", 0.2379, 0.25, 0.0955], ["Ge", "2e", 0.2835, 0.25, 0.6067], ["O", "2e", 0.7441, 0.25, 0.9997], ["Se", "2e", 0.2501, 0.25, 0.8028], ["Se", "2e", 0.2722, 0.25, 0.389]], "relaxed_in": "r²SCAN", "starting_structure": "a calculated one from the Alexandria database"}, "ground_state": {"method": "r²SCAN", "program": "dft", "energy_above_hull_meV_per_atom": 24, "band_gap_eV": 0.0, "band_gap_with_spin_orbit_eV": 0.0, "magnetic_order": "ferromagnetic", "kind_of_order_is_decided_in_this_method": false}, "notes_on_the_results": {"notes": ["Neither spin has a gap at the Fermi level in HSE06.", "HSE06's state is the lower of two that were found with the d or f orbitals filled differently, by 4 meV per atom.", "The remaining notes are on the crystal's structure and ground state.", "The crystal's relaxation began in space group P4/nmm with 10 atoms in the primitive cell, and didn't keep that symmetry.", "The ground state's moments on plutonium are the spins alone, without the orbital moments that spin–orbit coupling brings. The real moments on plutonium, and their order, may be quite different, or they may vanish.", "The magnetic order is undecided, since an order that lay near or below parallel spins in rougher runs has no final run on this structure."]}, "run_times": {"this_property": ["HSE06 single point with band energies, 2 runs (10 atoms, 98 k-points, bands at 14 k-points, spin-polarised): 29 min to 2.3 h each on 16 vCPUs (Intel Xeon).", "PBEsol+U single point, 3 runs (10 atoms, 12 k-points, spin-polarised): 21 s to 1.8 min each on 4 vCPUs (Intel Xeon), summing to 2.5 min.", "PBEsol+U search for the lowest filling of the orbitals (10 atoms, 12 k-points, spin-polarised, light settings): 5.8 min on 4 vCPUs (Intel Xeon).", "HSE06 single point with band energies, with its SCF unconverged, 4 runs (10 atoms, 98 k-points, bands at 14 k-points, spin-polarised): 3.0 to 6.8 min each on 16 vCPUs (Intel Xeon), summing to 19 min.", "Together these used 50 vCPU-hours."]}}